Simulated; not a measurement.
{"formula": "AcI2Cl", "space_group": "Cmcm", "property": "relaxed structure and formation energy", "method": {"name": "r²SCAN+rVV10", "program": "our DFT code", "known_error": "On layered crystals in our tests, it missed measured formation enthalpies by 0.08 eV per atom and volumes by 1.9% on average."}, "notes": ["A learned potential took the relaxation's first steps, and DFT finished it. No distortion of lower symmetry was looked for, except any that an order of spins or orbitals brings, so the crystal may be unstable against one.", "The values with spin–orbit coupling rest on a further run, with no atom moved. All the others leave it out. In our tests on six compounds, our DFT code and VASP differed by 0.01 eV per atom on average in the coupling's effect on the formation energy.", "The hull is built from a list of measured and predicted phases of these elements, in the same method. Most of those were relaxed by a learned potential and then loosely by DFT, which in a few left the potential's cell as it was.", "The formation energy is relative to fcc Ac, solid I₂ and Cl₂ molecules.", "Our list of phases has no other structure of this formula, so none was compared.", "Actinium has no stable isotope, so this crystal is radioactive.", "The gap of a halide in r²SCAN+rVV10 is typically 25 to 35% too narrow, by our tests.", "With spin–orbit coupling a gap in r²SCAN+rVV10 is usually too narrow, so it needn't be nearer the real one than the gap without."], "structure": {"cell": {"a": 4.454, "b": 13.826, "c": 10.103}, "sites": [["Ac", "4c", 0, 0.2373, 0.25], ["I", "8f", 0, 0.1354, 0.5622], ["Cl", "4c", 0, 0.6037, 0.25]], "relaxed_in": "r²SCAN+rVV10", "before_relaxation": {"source": "a calculated one from the Alexandria database", "space_group": "Cmcm", "cell": {"a": 4.514, "b": 15.548, "c": 10.123}, "sites": [["Ac", "4c", 0, 0.2431, 0.25], ["I", "8f", 0, 0.1447, 0.56], ["Cl", "4c", 0, 0.6271, 0.25]]}}, "values": {"formation_energy_eV_per_atom": -2.176, "energy_above_hull_meV_per_atom": 41, "cohesive_energy_eV_per_atom": 4.19, "band_gap_eV": 3.52, "gap_is_direct": false, "least_direct_gap_eV": 3.53, "density_g_per_cm3": 5.51, "volume_Å3_per_atom": 38.89, "magnetic_order": "none", "formation_energy_with_spin_orbit_eV_per_atom": -2.16, "band_gap_with_spin_orbit_eV": 3.33, "least_direct_gap_with_spin_orbit_eV": 3.34, "dimensions_of_bonding": 2, "is_polar": false, "nearest_neighbours_Å": {"Ac–Cl": 2.89, "Ac–I": 3.41}, "neighbours": {"Ac": "2 Cl at 2.89 Å (101° apart) and 6 I (4 at 3.41 and 2 at 3.45 Å)", "I": "3 Ac (2 at 3.41 and 1 at 3.45 Å)", "Cl": "2 Ac at 2.89 Å (101° apart)"}, "lowest_mixture_of_other_formulas": [{"formula": "AcI3", "space_group": "P6_3/m", "share_of_atoms": 0.667, "formation_energy_eV_per_atom": -1.845, "structure_is_by_analogy": true}, {"formula": "AcCl3", "space_group": "P6_3/m", "share_of_atoms": 0.333, "formation_energy_eV_per_atom": -2.962, "structure_is_from": "the Materials Project"}], "energy_above_that_mixture_meV_per_atom": 41}, "notes_on_the_results": {"notes": ["Through its 6 I and 2 Cl, Ac shares faces with 2 Ac, and edges with 4 Ac.", "The strongest bonds, judged by their lengths, form layers, and the shortest contact between those is I–I at 3.95 Å.", "No moments survive from a start with parallel spins.", "The band gap is indirect, from a point near k = (0.12, 0, 0.05) to the zone-boundary point k = (0, 1, 0). The least direct gap lies at the zone-boundary point k = (0, 1, 0). Here k is in the reciprocal axes of the conventional cell."]}, "run_times": {"relaxation_and_ground_state": ["The learned potential PET-MAD, first guess at the structure, which DFT may not use (8 atoms): 18 s on 4 vCPUs (AMD EPYC).", "Our DFT code, r²SCAN+rVV10 single point, 2 runs (8 atoms): 31 s (24 k-points) and 2.4 min (45 k-points, spin-polarised) on 4 vCPUs (Intel Xeon).", "Our DFT code, r²SCAN+rVV10 relaxation, 2 runs (8 atoms, 45 k-points): 65 s (2 steps) and 4.8 min (12 steps) on 4 vCPUs (Intel Xeon).", "Our DFT code, r²SCAN+rVV10 relaxation (8 atoms, 144 k-points, 3 steps): 37 s on 16 vCPUs (Intel Xeon).", "Our DFT code, r²SCAN+rVV10 single point with band energies (8 atoms, 45 k-points, bands at 63 k-points): 20 s on 16 vCPUs (Intel Xeon).", "Our DFT code, r²SCAN+rVV10 single point with band energies, 2 runs (8 atoms, 45 k-points): 39 s (bands at 15 k-points) and 84 s (bands at 31 k-points) on 4 vCPUs (Intel Xeon).", "Our DFT code, r²SCAN+rVV10+SOC single point with band energies, 2 runs (8 atoms, 24 k-points): 60 s (bands at 12 k-points) and 5.6 min (with a search for the band edges over many further k-points) on 16 vCPUs (Intel Xeon).", "Together these used 2.8 vCPU-hours."]}}